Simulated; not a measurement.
{"formula": "La4SnSeS2", "space_group": "P2/m", "property": "plasma frequency and Fermi velocity", "method": {"name": "r²SCAN+rVV10", "program": "The DFT code and BoltzTraP2 26.3.1", "known_error": "In our tests on 28 metals, its plasma frequencies missed the measured ones by 13% in the median and were mostly too high, most of all in the magnets Fe and FeSn, at 1.7 and 2.6 times the measured."}, "notes": ["BoltzTraP2 interpolated the bands from 686 irreducible k-points. The sums over the Fermi surface are at 300 K, without spin–orbit coupling. The plasma frequency is Drude's, unscreened. All electrons are taken to have one mean free path λ, which isn't calculated. Correlations that make electrons heavier are left out."], "structure": {"cell": {"a": 7.464, "b": 4.334, "c": 7.486, "beta": 109.63}, "sites": [["La", "2m", 0.2634, 0, 0.7515], ["La", "2n", 0.2667, 0.5, 0.2601], ["Sn", "1a", 0, 0, 0], ["Se", "1f", 0, 0.5, 0.5], ["S", "1e", 0.5, 0.5, 0], ["S", "1g", 0.5, 0, 0.5]], "relaxed_in": "r²SCAN+rVV10", "starting_structure": "a calculated one from the Alexandria database"}, "values": {"plasma_frequency_eV": 2.88, "rms_fermi_velocity_1e5_m_per_s": 4.71, "resistivity_times_mean_free_path_1e-16_ohm_m2": 29.4, "lowest_plasma_frequency_eV": 2.53, "highest_plasma_frequency_eV": 3.18, "resistivity_times_mean_free_path_along_best_axis_1e-16_ohm_m2": 24.0, "resistivity_times_mean_free_path_along_worst_axis_1e-16_ohm_m2": 36.8}, "ground_state": {"method": "r²SCAN+rVV10", "program": "dft", "energy_above_hull_meV_per_atom": 34, "magnetic_order": "none"}, "notes_on_the_results": {"notes": ["The plasma frequency is 3.18 eV at 3° from [101], 2.90 at 3° from [10−1] and 2.53 along b, with a root mean square of 2.88. On their own k-mesh, these sums have 0.41 states per eV and atom at the Fermi level.", "The resistivity times λ is 24.0 × 10⁻¹⁶ Ω m² at 3° from [101], 30.1 at 3° from [10−1] and 36.8 along b, with a harmonic mean of 29.4."]}, "run_times": {"this_property": ["r²SCAN+rVV10 single point with band energies, 5 runs (8 atoms, 224 k-points): from 12 s (bands at 100 k-points) to 24 s (bands at 686 k-points) on 16 vCPUs (AMD EPYC), summing to 85 s.", "BoltzTraP2, band interpolation and Boltzmann transport, 3 runs (8 atoms): from 3 s (4 bands, 100 irreducible k-points) to 4 s (4 bands, 686 irreducible k-points) on 4 vCPUs (AMD EPYC), summing to 10 s.", "Together these used 23 vCPU-minutes."]}}